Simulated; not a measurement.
{"formula": "C8H6BrCl3O", "space_group": "P-1", "property": "Bader charges", "method": {"name": "r²SCAN+rVV10, with Bader's analysis of the density", "program": "our DFT code", "known_error": "In our tests on over 100 crystals, our DFT code's and VASP's mean charges of an element differed by 0.01 e in the median, and by about 0.3 e at most, in perchlorates, where our DFT code's match a calculation with all the electrons."}, "notes": ["Sites are numbered by element in the order of the structure's list, and are given only where an element's atoms differ by 0.05 e or more.", "A Bader charge is not an oxidation state: in a salt it's usually smaller, and in an alloy it also counts how the atoms share the space.", "Our own script averages the atoms' charges, and gives any maximum of the density on a bond between two like atoms of a non-metal or metalloid to those atoms.", "The remaining notes are on the crystal's structure and ground state.", "In a crystal of molecules, the gap in r²SCAN+rVV10 was typically 35 to 45% narrower than by G₀W₀ in our tests."], "structure": {"cell": {"a": 3.891, "b": 8.457, "c": 14.895, "alpha": 90.47, "beta": 94.37, "gamma": 92.71}, "sites": [["C", "2i", 0.014, 0.3037, 0.258], ["C", "2i", -0.0111, 0.8462, 0.703], ["C", "2i", 0.0695, 0.6457, 0.8997], ["C", "2i", 0.1078, 0.5719, 0.6926], ["C", "2i", 0.1062, 0.8729, 0.6185], ["C", "2i", 0.2086, 0.8031, 0.9391], ["C", "2i", 0.2253, 0.5949, 0.6077], ["C", "2i", 0.2221, 0.7458, 0.572], ["H", "2i", 0.0039, 0.8811, 0.9524], ["H", "2i", 0.0915, 0.4165, 0.0539], ["H", "2i", 0.1054, 0.9902, 0.5901], ["H", "2i", 0.2774, 0.5711, 0.8831], ["H", "2i", 0.3145, 0.496, 0.5708], ["H", "2i", 0.396, 0.8622, 0.8986], ["O", "2i", 0.1594, 0.328, 0.1791], ["Br", "2i", 0.45, 0.7638, 0.0569], ["Cl", "2i", 0.0995, 0.3839, 0.7364], ["Cl", "2i", 0.1591, 0.9978, 0.2379], ["Cl", "2i", 0.36, 0.7752, 0.465]], "relaxed_in": "r²SCAN+rVV10", "starting_structure": "a measured one from the Crystallography Open Database"}, "values": {"mean_charges_e": {"C": 0.18, "H": 0.09, "O": -1.15, "Br": -0.16, "Cl": -0.22}, "charges_of_unlike_sites_e": {"C1": 0.66, "C2": 0.08, "C3": 0.47, "C4": 0.08, "C5": 0.07, "C6": -0.03, "C7": 0.06, "C8": 0.06, "H1": 0.08, "H2": 0.06, "H3": 0.11, "H4": 0.07, "H5": 0.11, "H6": 0.09}, "mean_basin_volumes_Å3": {"C": 9.1, "H": 5.8, "O": 12.8, "Br": 34.9, "Cl": 29.4}}, "ground_state": {"method": "r²SCAN+rVV10", "program": "our DFT code", "energy_above_hull_meV_per_atom": 247, "magnetic_order": "none"}, "notes_on_the_results": {"notes": ["The remaining notes are on the crystal's structure and ground state.", "Its volume ends 8% smaller than in the measured structure from which it began. The calculation leaves out thermal and zero-point expansion."]}, "run_times": {"this_property": ["Our DFT code, r²SCAN+rVV10 single point with Bader charges (38 atoms, 84 k-points): 27 s on 16 vCPUs (AMD EPYC)."]}}